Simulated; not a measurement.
{"formula": "Hf4Zn2Al5", "space_group": "P2/m", "property": "optical response and colour of a metal", "method": {"name": "r²SCAN", "program": "dft", "known_error": "In our tests on 21 metals, its reflectance near 633 nm missed the measured one by 4 percentage points in the median, but by 19 to 28 in copper, TiN and AuAl₂, and in an earlier test by 38 in VN."}, "notes": ["The spectrum is that of independent particles, without local fields or spin–orbit coupling. The free electrons' damping isn't calculated, but taken as 0.1 eV. The transitions between bands are smeared by 0.1 eV, and their lifetimes, which would smooth peaks and dips, are left out.", "A reflectance is a flat surface's at normal incidence, and the colour is that of its mirror reflection in daylight. They and ε are means over polarisations. The film is free-standing and has that mean ε, and the sunlight is AM1.5G. The sphere is far smaller than the wavelength, and a value for a range is a mean over photon energy.", "The lowest plasmon is taken as the first energy at which ε₁ rises through zero with an ε₂ under 2, or under 5 if that zero is sharp. The strongest peak of energy loss can lie far higher. Over 8 eV ε₁ often grazes zero, so the plasmon can be many eV wide, and another zero could have counted. Its energy hasn't been tested against measurement."], "values": {"unscreened_plasma_energy_of_free_electrons_eV": 3.0, "least_unscreened_plasma_energy_over_polarisations_eV": 2.26, "polarisation_of_plasmon_and_onset": "in the direction in which the crystal conducts best", "lowest_plasmon_eV": 16.75, "interband_onset_eV": null, "reflectance_percent": {"450 nm": 51, "550 nm": 55, "633 nm": 56, "650 nm": 56}, "permittivity_at_633_nm": {"ε1": 1.5, "ε2": 25}, "interband_ε2": {"0.5 eV": 63, "0.75 eV": 50, "1 eV": 36, "1.25 eV": 32, "1.5 eV": 28, "2 eV": 25, "3 eV": 16, "5 eV": 11}, "colour_CIELAB": {"L*": 79, "a*": 1, "b*": 3, "C*": 3}, "sunlight_absorbed_by_an_opaque_piece_percent": 42, "daylight_through_a_10_nm_film_percent": 21, "width_of_hyperbolic_range_eV": 0.0, "absorption_of_a_small_sphere_in_water_um2_per_um3": {"400 to 700 nm": 13, "700 to 1350 nm": 4.7}, "mean_interband_ε2_from_800_to_2500_nm": 40}, "structure": {"cell": {"a": 7.025, "b": 3.035, "c": 9.186, "beta": 94.57}, "sites": [["Hf", "2m", 0.2194, 0, 0.5548], ["Hf", "2m", 0.3379, 0, 0.112], ["Zn", "2n", 0.4421, 0.5, 0.3663], ["Al", "1b", 0, 0.5, 0], ["Al", "2n", 0.0708, 0.5, 0.295], ["Al", "2n", 0.3047, 0.5, 0.8334]], "relaxed_in": "r²SCAN", "starting_structure": "a calculated one from the Alexandria database"}, "ground_state": {"method": "r²SCAN", "program": "dft", "energy_above_hull_meV_per_atom": 112, "magnetic_order": "none"}, "notes_on_the_results": {"notes": ["The free electrons' plasma energy is 3.00 eV (3.8 along b, 2.8 nearly perpendicular to the bc plane and 2.3 at 6° from c). The plasmon is given for light polarised in the direction in which the crystal conducts best. That polarisation's ε₁ first rises through zero at 1.03 eV, but with an ε₂ of 36 that is too damped to count as a plasmon. The lowest zero that is sharp, or has little loss, is the plasmon at 16.75 eV.", "For light polarised in the direction in which the crystal conducts best, the ε₂ of the transitions between bands is already over 1 at 0.3 eV, the lowest energy that is looked at, so no onset is given. A clear window, in which it stays under 1 just above the plasmon, is looked for only where the plasmon lies under 5 eV.", "At 633 nm, depending on the polarisation, the reflectance runs from 53 to 57%, a contrast of 4 points.", "The absorption of a small sphere of it in water has no strong, clear peak between 0.5 and 5 eV, but rises to 48 μm² per μm³ by 5 eV. The sphere's plasmon needs ε₁ near −3.5 and a small ε₂.", "From 2.01 eV to 2.89 eV, ε₁ is negative for one polarisation and positive for another, and that is the widest of several such stretches. But to count as hyperbolic it has to be larger in size than ε₂ in both, and no such range is 0.05 eV wide. Within that stretch it comes nearest at 2.28 eV, where ε is −2.2 + 21i at 42° from a and 1.8 + 19i at 38° from c."]}, "run_times": {"this_property": ["r²SCAN single point with independent-particle optics (11 atoms, 280 k-points, 140-point k-mesh for the optics, 151 bands, k·p interpolation between the k-points): 38 s on 16 vCPUs (AMD EPYC)."]}}